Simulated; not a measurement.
{"formula": "Nb3WTe7Se", "space_group": "R3m", "property": "Bader charges", "method": {"name": "r²SCAN+rVV10, with Bader's analysis of the density", "program": "our DFT code", "known_error": "In our tests on over 100 crystals, our DFT code's and VASP's mean charges of an element differed by 0.01 e in the median, and by about 0.3 e at most, in perchlorates, where our DFT code's match a calculation with all the electrons."}, "notes": ["Sites are numbered by element in the order of the structure's list, and are given only where an element's atoms differ by 0.05 e or more.", "A Bader charge is not an oxidation state: in a salt it's usually smaller, and in an alloy it also counts how the atoms share the space.", "Our own script averages the atoms' charges, and gives any maximum of the density on a bond between two like atoms of a non-metal or metalloid to those atoms.", "Electrons between the atoms, as in an electride, count as an atom's unless the density has a maximum there.", "The values leave out spin–orbit coupling.", "The remaining notes are on the crystal's structure and ground state.", "r²SCAN+rVV10 can give a metal moments that are too large, or that the real one lacks, and can choose the wrong order."], "caution": "The crystal's structure or ground state is in some doubt; see the notes after the results.", "values": {"mean_charges_e": {"Nb": 1.18, "W": 1.0, "Te": -0.56, "Se": -0.65}, "charges_of_unlike_sites_e": {"Te1": -0.62, "Te2": -0.59, "Te3": -0.33, "Te4": -0.59, "Te5": -0.58, "Te6": -0.59, "Te7": -0.59}, "mean_basin_volumes_Å3": {"Nb": 15.7, "W": 16.8, "Te": 32.3, "Se": 26.8}}, "structure": {"cell": {"a": 3.623, "c": 83.566}, "sites": [["Nb", "3a", 0, 0, 0], ["Nb", "3a", 0, 0, 0.2486], ["Nb", "3a", 0, 0, 0.4974], ["W", "3a", 0, 0, 0.7457], ["Te", "3a", 0, 0, 0.1418], ["Te", "3a", 0, 0, 0.1861], ["Te", "3a", 0, 0, 0.4337], ["Te", "3a", 0, 0, 0.6445], ["Te", "3a", 0, 0, 0.6888], ["Te", "3a", 0, 0, 0.893], ["Te", "3a", 0, 0, 0.9374], ["Se", "3a", 0, 0, 0.3939]], "relaxed_in": "r²SCAN+rVV10", "starting_structure": "a calculated one, made by putting other elements into a structure from the Materials Project or the Crystallography Open Database and relaxing it with the learned potential PET-OMat"}, "ground_state": {"method": "r²SCAN+rVV10", "program": "our DFT code", "energy_above_hull_meV_per_atom": 45, "magnetic_order": "ferrimagnetic", "kind_of_order_is_decided_in_this_method": false}, "notes_on_the_results": {"notes": ["The remaining notes are on the crystal's structure and ground state.", "The magnetic order is undecided, since the lowest states are too close to rank with confidence."]}, "run_times": {"this_property": ["Our DFT code, r²SCAN+rVV10 single point with Bader charges (12 atoms, 512 k-points, spin-polarised): 4.1 min on 16 vCPUs (Intel Xeon)."]}}